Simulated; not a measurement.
{"formula": "ScZrZn6", "space_group": "Amm2", "property": "optical response and colour of a metal", "method": {"name": "r²SCAN", "program": "dft", "known_error": "In our tests on 21 metals, its reflectance near 633 nm missed the measured one by 4 percentage points in the median, but by 19 to 28 in copper, TiN and AuAl₂, and in an earlier test by 38 in VN."}, "notes": ["The spectrum is that of independent particles, without local fields or spin–orbit coupling. The free electrons' damping isn't calculated, but taken as 0.1 eV. The transitions between bands are smeared by 0.1 eV, and their lifetimes, which would smooth peaks and dips, are left out.", "A reflectance is a flat surface's at normal incidence, and the colour is that of its mirror reflection in daylight. They and ε are means over polarisations. The film is free-standing and has that mean ε, and the sunlight is AM1.5G. The sphere is far smaller than the wavelength, and a value for a range is a mean over photon energy.", "The lowest plasmon is taken as the first energy at which ε₁ rises through zero with an ε₂ under 2, or under 5 if that zero is sharp. The strongest peak of energy loss can lie far higher. Over 8 eV ε₁ often grazes zero, so the plasmon can be many eV wide, and another zero could have counted. Its energy hasn't been tested against measurement."], "caution": "The crystal's structure or ground state is in some doubt; see the notes after the results.", "structure": {"cell": {"a": 4.337, "b": 5.834, "c": 10.134}, "sites": [["Sc", "2a", 0, 0, 0], ["Zr", "2b", 0.5, 0, 0.3356], ["Zn", "2a", 0, 0, 0.5122], ["Zn", "2b", 0.5, 0, 0.8255], ["Zn", "4d", 0, 0.2363, 0.7456], ["Zn", "4e", 0.5, 0.2389, 0.5891]], "relaxed_in": "r²SCAN", "starting_structure": "a calculated one from the Open Quantum Materials Database"}, "values": {"unscreened_plasma_energy_of_free_electrons_eV": 3.99, "least_unscreened_plasma_energy_over_polarisations_eV": 3.87, "polarisation_of_plasmon_and_onset": "none, as they are those of the mean ε", "lowest_plasmon_eV": 14.5, "interband_onset_eV": null, "reflectance_percent": {"450 nm": 49, "550 nm": 54, "633 nm": 54, "650 nm": 55}, "permittivity_at_633_nm": {"ε1": -2.7, "ε2": 16}, "interband_ε2": {"0.5 eV": 91, "0.75 eV": 62, "1 eV": 52, "1.25 eV": 28, "1.5 eV": 23, "2 eV": 16, "3 eV": 17, "5 eV": 12}, "plasmonic_quality_−ε1/ε2_at_633_nm": 0.17, "colour_CIELAB": {"L*": 78, "a*": 1, "b*": 4, "C*": 4}, "sunlight_absorbed_by_an_opaque_piece_percent": 39, "daylight_through_a_10_nm_film_percent": 30, "width_of_hyperbolic_range_eV": 0.0, "absorption_of_a_small_sphere_in_water_um2_per_um3": {"400 to 700 nm": 18, "700 to 1350 nm": 5.2}, "mean_interband_ε2_from_800_to_2500_nm": 50}, "ground_state": {"method": "r²SCAN", "program": "dft", "energy_above_hull_meV_per_atom": 15, "magnetic_order": "none"}, "notes_on_the_results": {"notes": ["The free electrons' plasma energy is 3.99 eV (4.2 along a, 3.9 along b and 3.9 along c). The mean ε₁ first rises through zero at 0.40 eV, but with an ε₂ of 86 that is too damped to count as a plasmon. The lowest zero that is sharp, or has little loss, is the plasmon at 14.50 eV.", "Up to 8 eV, the mean ε₂ of the transitions between bands has local peaks of 94 at 0.6 eV, 17 at 3.0 eV and 13 at 4.8 eV. It is already over 1 at 0.3 eV, the lowest energy that is looked at, so no onset is given. A clear window, in which it stays under 1 just above the plasmon, is looked for only where the plasmon lies under 5 eV.", "At 633 nm, by axis, ε is 2.2 + 14i along a, −5.2 + 17i along b and −5.2 + 17i along c. Depending on the polarisation, it reflects 46% along a, 58% along b and 58% along c, a contrast of 12 points.", "Between 0.5 and 5 eV, a small sphere of it in water absorbs with its most prominent peak at 3.88 eV, where its cross-section for each volume is 39 μm² per μm³ and ε is 0.85 + 8.1i for the polarisation that absorbs most. The sphere's plasmon needs ε₁ near −3.5 and a small ε₂.", "From 1.72 eV to 2.99 eV, ε₁ is negative for one polarisation and positive for another, and that is the widest of several such stretches. But to count as hyperbolic it has to be larger in size than ε₂ in both, and no such range is 0.05 eV wide. Within that stretch it comes nearest at 2.30 eV, where ε is 6.6 + 12i along a, −6.6 + 12i along b and −6.6 + 12i along c.", "The remaining notes are on the crystal's structure and ground state.", "The crystal's relaxation moved far from the starting structure.", "The crystal's structure is within 0.1 Å of space group P-6m2."]}, "run_times": {"this_property": ["r²SCAN single point with independent-particle optics (8 atoms, 420 k-points, 49 empty bands, k·p interpolation between the k-points): 30 min on 4 vCPUs (AMD EPYC)."]}}